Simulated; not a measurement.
{"formula": "Sb2Te2Se", "space_group": "R3m", "property": "dielectric response", "method": {"name": "r²SCAN perturbation theory for the field, and r²SCAN+rVV10 finite displacements for the vibrations, at 0 K", "program": "dft", "known_error": "In our tests against measurements, in r²SCAN, electronic permittivities of main-group and closed-shell compounds were typically 4% too high (65 crystals), and static ones over 40 were from 6 to 130% too high, the largest worst (8, mostly measured at room temperature)."}, "notes": ["In our tests on crystals that have gaps under 1.5 eV and no Pb or Bi, the electronic permittivity was up to 40% off.", "The indices and the reflectance, at normal incidence, hold well below the gap and above the vibrations, and the polarisability is by Clausius and Mossotti's relation. A single permittivity is a mean over directions, and the single index and the reflectance follow from the mean electronic permittivity. The principal indices are listed lowest first, and the birefringence is their spread.", "Tensors have x along a and y in the plane of a and b, and a Born tensor is that of the atom at its site's listed position, with a row for each direction of the field. An element's sites are numbered in the structure's order.", "The listed frequencies are harmonic, at Γ and transverse, with each degenerate set given once. Stability away from Γ wasn't calculated.", "The static permittivity is for a cell that keeps its shape, so it leaves out any part from a piezoelectric strain.", "The remaining notes are on the crystal's structure and ground state.", "The ground state's two gaps alone don't show whether spin–orbit coupling has inverted the bands.", "Without spin–orbit coupling, a narrow gap in r²SCAN+rVV10 of a compound of Sb, Te, Hg or Tl can be too wide as well as too narrow.", "With spin–orbit coupling a gap in r²SCAN+rVV10 is usually too narrow, unless the bands are inverted, so it needn't be nearer the real one than the gap without."], "caution": "Some of these results are doubtful; see the notes after them.", "structure": {"cell": {"a": 4.202, "c": 30.187}, "sites": [["Sb", "3a", 0, 0, 0], ["Sb", "3a", 0, 0, 0.1995], ["Te", "3a", 0, 0, 0.3906], ["Te", "3a", 0, 0, 0.5986], ["Se", "3a", 0, 0, 0.8178]], "relaxed_in": "r²SCAN+rVV10", "starting_structure": "a calculated one from the Alexandria database"}, "values": {"static_permittivity": 198, "electronic_permittivity": 32.6, "ionic_permittivity": 165, "refractive_index": 5.71, "principal_refractive_indices": [4.634, 6.172, 6.172], "birefringence": 1.538, "reflectance_below_the_gap": 0.492, "electronic_polarisability_Å3_per_formula_unit": 33.5, "static_permittivity_tensor": [[284, 0, 0], [0, 284, 0], [0, 0, 26.9]], "electronic_permittivity_tensor": [[38.1, 0, 0], [0, 38.1, 0], [0, 0, 21.5]], "born_charges_e": [{"site": "Sb1", "mean": 6.01, "tensor": [[7.5, 0, 0], [0, 7.5, 0], [0, 0, 3.02]]}, {"site": "Sb2", "mean": 7.42, "tensor": [[9.71, 0, 0], [0, 9.71, 0], [0, 0, 2.84]]}, {"site": "Te1", "mean": -3.06, "tensor": [[-4.44, 0, 0], [0, -4.44, 0], [0, 0, -0.28]]}, {"site": "Te2", "mean": -5.01, "tensor": [[-5.56, 0, 0], [0, -5.56, 0], [0, 0, -3.92]]}, {"site": "Se", "mean": -5.36, "tensor": [[-7.21, 0, 0], [0, -7.21, 0], [0, 0, -1.66]]}], "infrared_active_frequencies_cm-1": [48, 57, 74, 108, 120, 123, 164, 182], "permittivity_that_each_adds": [48.1, 115, 0.46, 0.56, 0.6, 0.07, 0.76, 0.0], "other_optical_frequencies_cm-1": [], "highest_polar_longitudinal_frequency_cm-1": 182}, "measured": ["Measured on Sb2Te2Se (rhombohedral tetradymite-type, R-3m): highest zone-centre phonon 168 cm⁻¹ (300 K, polarised micro-Raman)."], "ground_state": {"method": "r²SCAN+rVV10", "program": "dft", "energy_above_hull_meV_per_atom": 30, "magnetic_order": "none"}, "notes_on_the_results": {"notes": ["The least direct gap is only 0.53 eV in r²SCAN, whose gaps are usually too narrow, so the electronic permittivity and the figures that follow from it may be too large. In our tests r²SCAN's ε∞ was 7% above measurement in GaAs, but 29% in Cu₂O, whose band edge has d states.", "Of the 165 that the ions add to the mean permittivity, 115 comes from the vibration at 57 cm⁻¹ (kinetic energy 48% Sb, 33% Se and 19% Te) and 48.1 from that at 48 cm⁻¹ (73% Sb and 27% Te). The polar vibrations' mean frequency, weighted by what each adds and taken over inverse squares, is 54 cm⁻¹.", "The lowest optical vibration's kinetic energy is 73% Sb and 27% Te, and the highest one's 58% Sb, 24% Te and 18% Se.", "Spin–orbit coupling more than halves the gap in r²SCAN+rVV10, so these values, which leave it out, may be far off.", "The remaining notes are on the crystal's structure and ground state.", "The crystal lies 30 meV per atom above another structure of this formula, a measured one (COD 9007591) in space group R-3m."]}, "run_times": {"this_property": ["r²SCAN+rVV10 finite-difference Γ-point phonons with their ground state, 2 runs (5 atoms): 41 s (338 k-points) and 2.4 min (1,058 k-points) on 16 vCPUs (AMD EPYC).", "r²SCAN DFPT permittivity and Born charges with their ground state (5 atoms, 338 k-points, 1,728-point k-mesh for the density and further k-points of its own for the field's response): 80 s on 16 vCPUs (AMD EPYC).", "Together these used 70 vCPU-minutes."]}}